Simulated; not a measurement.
{"material": "amorphous SiO₂/largely crystalline HfO₂ with an oxide layer of 75% Ta and 25% Gd", "family": "dipole layers between amorphous silica and largely crystalline hafnia", "design": {"dopant": "Gd", "codopant": "Ta", "share": 75}, "added_cations_1e14_per_cm2": {"Gd": 1.81, "Ta": 5.44}, "method": "Learned potentials made this structure. NEP89 quenched the two films, and PET-MAD relaxed them, and then, with every mass set to 25 u, melted the middle of the stack at 5000 K, held it at 3200 K for 4.5 ps, cooled it to 1400 K in 9 ps and then to 100 K, and relaxed it. r²SCAN in VASP at 420 eV (PAW, Γ point, dipole correction) then relaxed it for up to 12 steps, towards 0.12 eV/Å. Atoms tagged 0 stayed where the potentials put them, and those tagged 2 moved as one body. A threshold shift is the vacuum step of a blank, which is the same stack with a layer of HfO₂, less this stack's. The learned potential is poor for open 4f shells, so it melted Y in place of Gd, and only the DFT relaxation tells the two apart. There Gd is trivalent, with its 4f electrons held in the core, so their levels are left out of the gap. Our DFT code has no PAW file of Eu, Gd or Yb with 4f in the core, so VASP calculated these cells. The undoped ones are our DFT code's.", "check_against_measurements": "This method missed its check: for six elements, differences between mean shifts were 0.32 V off, where 0.25 was allowed and predicting no change gives 0.44. That supports a large change's direction, and not its size. The other quantities are unchecked. Measured with Gd alone, in other stacks: about −0.35 V from a cap of unknown dose, though +0.11 V without the gate's silicon overlayer (Caraveo-Frescas et al., Applied Physics Letters, 2012).", "limits": "There is no silicon channel, gate metal or fixed charge, and the layer was put at the interface by hand. The potentials have no explicit long-range electrostatics. PET-MAD's energies favour large dipoles more than r²SCAN's do, so it probably exaggerates differences between layers. The slab's free faces can set its gap. The melt's height is fixed by an assumed volume for each oxide, which the added thickness mostly repeats.", "note": "This is one small glass. Its step scatters from glass to glass by 0.6 to 1.2 V, depending on the layer, so only the mean of many is a prediction. A state's shares are of its weight inside VASP's PAW spheres, and another division would give other shares.", "zero_of_the_shifts": "The blank only adds HfO₂ to HfO₂, which should shift nothing, yet its vacuum step lies 0.26 ± 0.05 V from that of the stack with no layer, for an unknown cause. So the zero of these shifts is unsure by about that much, and those from the blank were mostly more negative than the measured ones. This layer's mean shift is negative from the blank and positive from the stack with no layer, so the calculation doesn't show which way it moves a threshold.", "threshold_shift_of_all_cells_V": {"mean": -0.2, "standard_error": 0.069, "cells": 125, "mean_from_the_stack_with_no_layer": 0.067}, "r2SCAN": {"vacuum_step_hafnia_less_silica_eV": -0.775, "slab_gap_eV": 3.775, "highest_filled_state_shares": {"O": 0.95, "Si": 0.0, "Hf": 0.05, "Ta": 0.0, "Gd": 0.0}, "lowest_empty_state_shares": {"O": 0.14, "Si": 0.01, "Hf": 0.04, "Ta": 0.8, "Gd": 0.02}, "threshold_shift_V": -0.594, "largest_force_left_eV_per_angstrom": 0.164, "dopants": {"Gd": {"effective_coordination_number": 5.18, "oxygen_bond_angstrom": 2.245, "share_of_its_oxygens_on_Si": 0.45, "share_of_its_oxygens_on_Hf": 0.27}, "Ta": {"effective_coordination_number": 4.76, "oxygen_bond_angstrom": 1.922, "share_of_its_oxygens_on_Si": 0.36, "share_of_its_oxygens_on_Hf": 0.39}}, "Si_O_Si_bridges": 41, "oxygens_on_one_Si": 14, "O_O_bonds": 0}, "structure_from_the_learned_potentials": {"cell_angstrom": [10.5, 10.5, 30.0], "elements": "O O Si O O O O Si Si O O Si O O O Si O O Si Si Si O O Si O O O Si O O Si Si O O O O O Si Si O O O Si Si O O Si O O Si O O O O O O O O O Si O Si Si O O O O Si Si O O Si Hf O O O Hf Hf O O O Hf O Hf O Hf Hf O O Hf Hf O O O O Hf O O O O Hf Hf O Hf Hf O O O O O O O O O Hf Hf Hf Hf O O O O O Hf O O Hf O O O O Hf O O O Hf Hf O O O Hf O O O O O Ta O O Ta Ta Gd O Ta O O O O O Ta O O O O Gd O O O Ta O", "tags": "10001011101011000110110111110011001110110101000100010101111001010000100011221212111121222222212221121212211211221112122212211111111212221122122111111111111111111111111111", "positions_angstrom": [[7.673, 4.052, 11.304], [0.514, 7.755, 8.271], [7.578, 5.099, 6.309], [5.448, 2.96, 7.663], [0.13, 0.172, 12.329], [6.96, 9.418, 6.092], [8.378, 9.561, 13.098], [8.911, 3.6, 12.325], [2.799, 0.438, 9.842], [1.35, 4.02, 5.725], [4.404, 5.852, 15.882], [0.034, 3.964, 6.709], [1.615, 1.318, 10.551], [5.853, 9.8, 12.599], [3.249, 5.728, 5.955], [6.077, 6.374, 8.563], [7.47, 6.648, 5.735], [10.248, 6.5, 10.362], [0.752, 1.642, 11.914], [3.808, 7.034, 6.719], [6.37, 3.113, 10.875], [10.185, 2.849, 11.562], [5.039, 7.69, 5.89], [7.257, 9.231, 12.004], [1.967, 6.005, 9.781], [1.664, 2.141, 13.181], [7.21, 1.824, 10.362], [5.743, 6.711, 11.524], [6.71, 7.757, 7.996], [0.316, 5.029, 7.901], [7.843, 0.58, 9.545], [5.22, 4.084, 13.363], [4.504, 6.445, 8.093], [2.979, 3.756, 7.796], [8.47, 2.558, 13.432], [5.609, 2.911, 12.321], [1.303, 6.038, 12.609], [4.164, 3.02, 8.62], [1.232, 6.662, 11.128], [10.085, 10.427, 14.858], [4.05, 3.232, 5.472], [3.553, 10.144, 11.064], [5.555, 2.891, 6.057], [9.946, 9.695, 13.429], [9.461, 0.794, 8.903], [3.743, 1.508, 9.028], [9.966, 0.881, 7.373], [7.768, 9.811, 10.569], [0.534, 10.145, 7.061], [2.902, 4.169, 6.205], [2.411, 9.718, 8.8], [6.197, 6.076, 10.125], [6.595, 4.036, 5.545], [5.304, 5.611, 12.683], [0.008, 2.388, 7.097], [8.998, 6.784, 15.695], [6.995, 7.618, 12.009], [4.438, 7.59, 11.159], [1.86, 8.167, 11.283], [0.559, 6.25, 8.911], [9.084, 4.483, 6.143], [8.118, 7.003, 17.073], [1.488, 8.949, 7.715], [5.056, 3.557, 9.956], [8.576, 0.774, 6.563], [6.12, 1.372, 5.882], [6.996, 5.216, 7.844], [7.029, 0.372, 6.818], [3.347, 8.666, 11.713], [2.605, 8.134, 6.829], [6.599, 0.377, 8.442], [6.583, 7.89, 6.371], [1.684, 2.193, 19.377], [1.002, 7.309, 19.05], [6.49, 5.585, 24.52], [1.571, 0.337, 22.714], [4.359, 3.884, 20.417], [2.682, 9.084, 22.996], [8.24, 5.644, 20.873], [9.347, 3.835, 22.515], [5.002, 8.57, 15.726], [1.74, 5.432, 19.242], [5.449, 2.108, 20.372], [9.553, 3.84, 20.415], [4.047, 2.087, 24.484], [1.63, 9.31, 18.951], [0.095, 0.334, 24.101], [4.101, 0.338, 22.52], [9.296, 2.086, 24.475], [2.684, 2.087, 23.005], [7.932, 5.584, 22.992], [9.294, 5.59, 24.471], [6.491, 9.08, 24.52], [2.984, 2.1, 20.948], [1.238, 2.085, 24.528], [5.346, 0.331, 24.105], [4.098, 3.834, 22.521], [0.15, 9.224, 20.417], [2.84, 0.551, 18.941], [6.817, 3.832, 22.713], [4.299, 7.397, 20.279], [5.345, 7.332, 24.098], [9.078, 1.515, 16.766], [5.345, 3.833, 24.106], [7.933, 2.084, 22.998], [5.459, 5.637, 20.696], [2.922, 5.61, 20.876], [1.568, 3.835, 22.714], [8.108, 3.808, 19.01], [8.131, 8.888, 20.612], [9.345, 7.334, 22.509], [6.818, 0.333, 22.71], [2.921, 9.067, 20.843], [2.456, 7.592, 15.964], [6.926, 2.093, 18.953], [0.093, 3.835, 24.103], [5.399, 4.21, 16.64], [2.682, 5.586, 22.998], [1.237, 5.587, 24.522], [9.349, 0.338, 22.513], [0.467, 3.831, 18.862], [4.096, 7.332, 22.514], [6.49, 2.081, 24.524], [4.283, 0.31, 20.348], [8.191, 2.078, 20.851], [0.33, 0.743, 18.675], [9.547, 0.463, 20.397], [5.593, 4.094, 18.717], [6.97, 5.802, 17.1], [0.246, 5.545, 20.705], [0.237, 2.115, 20.795], [0.093, 7.334, 24.095], [8.111, 0.348, 18.976], [1.564, 7.335, 22.703], [4.048, 9.082, 24.47], [7.932, 9.083, 22.99], [6.957, 5.56, 19.281], [5.49, 9.131, 20.622], [6.816, 7.334, 22.703], [1.239, 9.081, 24.52], [9.783, 7.297, 20.351], [9.297, 9.085, 24.466], [4.046, 5.587, 24.476], [3.574, 8.643, 18.454], [8.792, 6.694, 18.582], [6.404, 0.22, 15.036], [10.146, 6.326, 14.183], [3.56, 6.22, 18.483], [5.985, 7.427, 18.967], [6.866, 9.235, 19.115], [2.801, 2.345, 14.763], [7.608, 1.951, 15.231], [3.615, 3.977, 13.752], [5.005, 9.84, 14.336], [1.46, 1.798, 16.021], [2.967, 3.719, 18.972], [6.122, 3.875, 14.698], [7.617, 8.541, 17.382], [6.517, 2.532, 17.019], [3.924, 7.464, 16.948], [10.46, 8.143, 13.586], [3.739, 0.772, 14.483], [3.539, 8.548, 13.34], [0.996, 5.553, 15.081], [2.929, 6.285, 14.193], [5.697, 0.197, 18.718], [0.757, 9.369, 17.136], [9.296, 5.03, 13.115], [0.121, 0.556, 16.569], [3.789, 3.086, 16.18]]}, "structure_after_r2SCAN": {"cell_angstrom": [10.5, 10.5, 30.0], "elements": "O O Si O O O O Si Si O O Si O O O Si O O Si Si Si O O Si O O O Si O O Si Si O O O O O Si Si O O O Si Si O O Si O O Si O O O O O O O O O Si O Si Si O O O O Si Si O O Si Hf O O O Hf Hf O O O Hf O Hf O Hf Hf O O Hf Hf O O O O Hf O O O O Hf Hf O Hf Hf O O O O O O O O O Hf Hf Hf Hf O O O O O Hf O O Hf O O O O Hf O O O Hf Hf O O O Hf O O O O O Ta O O Ta Ta Gd O Ta O O O O O Ta O O O O Gd O O O Ta O", "tags": "10001011101011000110110111110011001110110101000100010101111001010000100011221212111121222222212221121212211211221112122212211111111212221122122111111111111111111111111111", "positions_angstrom": [[7.686, 4.161, 11.165], [0.514, 7.755, 8.271], [7.578, 5.099, 6.309], [5.448, 2.96, 7.663], [0.061, 0.32, 12.178], [6.96, 9.418, 6.092], [8.348, 9.708, 13.096], [8.93, 3.736, 12.182], [2.755, 0.479, 9.811], [1.35, 4.02, 5.725], [4.361, 5.996, 15.819], [0.034, 3.964, 6.709], [1.575, 1.414, 10.434], [5.835, 9.925, 12.515], [3.249, 5.728, 5.955], [6.077, 6.374, 8.563], [7.47, 6.648, 5.735], [10.238, 6.521, 10.34], [0.719, 1.782, 11.789], [3.808, 7.034, 6.719], [6.39, 3.194, 10.812], [10.207, 3.023, 11.395], [5.039, 7.69, 5.89], [7.252, 9.335, 11.992], [1.967, 6.016, 9.77], [1.624, 2.282, 13.058], [7.213, 1.889, 10.31], [5.742, 6.84, 11.476], [6.71, 7.757, 7.996], [0.316, 5.029, 7.901], [7.847, 0.621, 9.532], [5.215, 4.232, 13.271], [4.504, 6.445, 8.093], [2.979, 3.756, 7.796], [8.506, 2.645, 13.243], [5.65, 3.037, 12.272], [1.267, 6.098, 12.566], [4.164, 3.02, 8.62], [1.222, 6.709, 11.092], [10.166, 10.603, 14.712], [4.05, 3.232, 5.472], [3.484, 10.248, 11.072], [5.555, 2.891, 6.057], [9.943, 9.842, 13.317], [9.461, 0.794, 8.903], [3.743, 1.508, 9.028], [9.966, 0.881, 7.373], [7.786, 9.866, 10.557], [0.534, 10.145, 7.061], [2.902, 4.169, 6.205], [2.411, 9.718, 8.8], [6.207, 6.127, 10.124], [6.595, 4.036, 5.545], [5.259, 5.759, 12.617], [0.008, 2.388, 7.097], [8.947, 7.006, 15.533], [6.996, 7.722, 11.998], [4.474, 7.745, 11.044], [1.87, 8.201, 11.212], [0.559, 6.25, 8.911], [9.084, 4.483, 6.143], [8.078, 7.247, 16.907], [1.488, 8.949, 7.715], [5.044, 3.609, 9.924], [8.576, 0.774, 6.563], [6.12, 1.372, 5.882], [6.996, 5.216, 7.844], [7.029, 0.372, 6.818], [3.338, 8.743, 11.648], [2.605, 8.134, 6.829], [6.599, 0.377, 8.442], [6.583, 7.89, 6.371], [1.658, 2.457, 19.182], [0.972, 7.566, 18.891], [6.472, 5.853, 24.316], [1.553, 0.605, 22.51], [4.314, 4.159, 20.227], [2.664, 9.352, 22.792], [8.224, 5.92, 20.684], [9.33, 4.103, 22.312], [5.07, 8.68, 15.598], [1.696, 5.694, 19.079], [5.405, 2.378, 20.199], [9.535, 4.108, 20.224], [4.029, 2.355, 24.28], [1.619, 9.552, 18.809], [0.077, 0.601, 23.897], [4.083, 0.605, 22.316], [9.278, 2.354, 24.271], [2.667, 2.354, 22.801], [7.914, 5.852, 22.788], [9.277, 5.857, 24.267], [6.473, 9.348, 24.316], [2.949, 2.383, 20.747], [1.221, 2.353, 24.324], [5.328, 0.599, 23.901], [4.08, 4.102, 22.317], [0.111, 9.482, 20.24], [2.811, 0.805, 18.788], [6.799, 4.1, 22.509], [4.28, 7.646, 20.127], [5.327, 7.599, 23.894], [9.08, 1.714, 16.613], [5.328, 4.1, 23.902], [7.916, 2.351, 22.794], [5.439, 5.898, 20.522], [2.892, 5.855, 20.7], [1.55, 4.102, 22.511], [8.066, 4.075, 18.854], [8.1, 9.121, 20.425], [9.327, 7.601, 22.305], [6.8, 0.601, 22.507], [2.898, 9.322, 20.656], [2.477, 7.797, 15.863], [6.912, 2.336, 18.834], [0.075, 4.102, 23.9], [5.408, 4.386, 16.516], [2.664, 5.854, 22.794], [1.219, 5.855, 24.318], [9.331, 0.606, 22.309], [0.432, 4.098, 18.681], [4.078, 7.6, 22.31], [6.472, 2.349, 24.32], [4.264, 0.58, 20.163], [8.175, 2.34, 20.659], [0.315, 0.977, 18.514], [9.541, 0.727, 20.213], [5.56, 4.356, 18.561], [6.936, 6.042, 16.949], [0.22, 5.802, 20.521], [0.21, 2.382, 20.59], [0.075, 7.602, 23.892], [8.09, 0.6, 18.821], [1.546, 7.603, 22.5], [4.03, 9.35, 24.267], [7.914, 9.351, 22.786], [6.929, 5.816, 19.114], [5.456, 9.388, 20.431], [6.798, 7.602, 22.499], [1.222, 9.349, 24.316], [9.761, 7.553, 20.173], [9.279, 9.353, 24.262], [4.028, 5.855, 24.272], [3.551, 8.908, 18.281], [8.763, 6.948, 18.41], [6.319, 0.433, 14.945], [10.118, 6.474, 14.065], [3.539, 6.478, 18.396], [5.922, 7.673, 18.769], [6.842, 9.489, 18.939], [2.79, 2.488, 14.631], [7.608, 2.13, 15.084], [3.611, 4.099, 13.627], [4.973, 9.976, 14.245], [1.448, 2.07, 15.932], [2.93, 3.987, 18.78], [6.146, 4.088, 14.587], [7.59, 8.793, 17.206], [6.547, 2.763, 16.904], [3.951, 7.661, 16.861], [10.455, 8.284, 13.413], [3.648, 0.861, 14.372], [3.534, 8.617, 13.265], [0.948, 5.734, 15.032], [2.923, 6.441, 14.135], [5.672, 0.474, 18.558], [0.796, 9.59, 16.992], [9.27, 5.148, 13.01], [0.136, 0.775, 16.431], [3.856, 3.197, 16.014]]}, "run_times": ["melt and quench of 2 cells with the learned potential PET-MAD, 64 runs (170 atoms): 2,797 to 6,468 s each on 4 vCPUs (AMD EPYC, Intel Xeon).", "r²SCAN relaxation in VASP, 127 runs (170 atoms): 1,144 to 11,300 s each on 16 vCPUs (AMD EPYC, Intel Xeon).", "HSE06 single point in VASP, 4 runs (170 atoms): 1,618 to 2,633 s each on 16 vCPUs (AMD EPYC)."]}